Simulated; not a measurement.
{"formula": "K2ThBr2Cl4", "space_group": "I4/mmm", "property": "spin–orbit splittings at the band edges", "method": {"name": "r²SCAN with spin–orbit coupling", "program": "dft", "known_error": "In our tests on 11 semiconductors with no atom heavier than tellurium, r²SCAN's split-off energies were typically 5% under the measured ones (in Carrier and Wei, arXiv:cond-mat/0403409), while its gaps are usually too narrow, and its spin splittings have had only one test against measurement (Sakano et al., arXiv:1205.3005)."}, "notes": ["The bands, and so the gap, were made self-consistent with spin–orbit coupling, with no atom moved.", "The crystal has an inversion, which with time reversal keeps every level twofold, so no band's spins are split.", "The remaining notes are on the crystal's structure and ground state.", "The gap of a halide in r²SCAN+rVV10 is typically 25 to 35% too narrow, by our tests.", "With spin–orbit coupling a gap in r²SCAN+rVV10 is usually too narrow, so it needn't be nearer the real one than the gap without."], "structure": {"cell": {"a": 7.312, "c": 10.942}, "sites": [["K", "4d", 0, 0.5, 0.25], ["Th", "2a", 0, 0, 0], ["Br", "4e", 0, 0, 0.26], ["Cl", "8h", 0.2568, 0.2568, 0]], "relaxed_in": "r²SCAN+rVV10", "starting_structure": "a calculated one from the Alexandria database"}, "values": {"r²SCAN_gap_without_the_coupling_eV": 4.86, "r²SCAN_gap_with_the_coupling_eV": 4.76, "valence_top_at": "Γ", "conduction_bottom_at": "Γ", "valence_spin_splitting_meV": 0, "valence_spin_splitting_coefficient_α_eV_Å": 0, "conduction_spin_splitting_meV": 0, "conduction_spin_splitting_coefficient_α_eV_Å": 0}, "ground_state": {"method": "r²SCAN+rVV10", "program": "dft", "energy_above_hull_meV_per_atom": 82, "magnetic_order": "none"}, "notes_on_the_results": {"notes": ["Without the coupling, neither edge is a threefold level that lies clear of the other bands, so no split-off energy is given."]}, "run_times": {"this_property": ["r²SCAN single point, 2 runs (9 atoms): 9 s (75 k-points) and 11 s (5×5×5 k-mesh) on 4 vCPUs (Intel Xeon).", "r²SCAN single point with band energies, 2 runs (9 atoms, 75 k-points): 9 s (bands at 3 k-points) and 14 s (bands at 42 k-points) on 4 vCPUs (Intel Xeon).", "r²SCAN+SOC single point with band energies (9 atoms, 75 k-points, with a search for the band edges over many further k-points): 18 s on 16 vCPUs (Intel Xeon).", "Together these used 7.7 vCPU-minutes."]}}